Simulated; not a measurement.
{"formula": "Pd3Au2Sn", "space_group": "Cmmm", "property": "Mössbauer parameters", "of": {"nucleus": "119Sn"}, "method": {"name": "r²SCAN", "program": "dft", "known_error": "In our tests its isomer shifts missed 27 measured ones by 0.12 mm/s on average, and its splittings were typically a quarter off, and too large for tin(II)."}, "notes": ["The parameters are for atoms at rest. Velocities are for the γ ray of 23.87 keV. The splitting has the sign of eQVzz, for the excited level's tabulated quadrupole moment Q of −132 mb (Stone, IAEA, INDC(NDS)-0833, 2021).", "The isomer shift is against CaSnO₃ or SnO₂, from the density at the nucleus by a straight line that is fitted to the measured shifts of 27 sites. How well it ranks similar crystals hasn't been tested.", "Spin–orbit coupling is left out, which can move the gradients at and beside Au and Sn. In our tests it moved some heavy elements' by next to nothing, and Bi's in Bi₂Se₃ by over half."], "values": {"sites": {"Sn": {"isomer_shift_mm_per_s": 1.52, "quadrupole_splitting_mm_per_s": -0.16, "Vzz_1e21_V_per_m2": 1.96, "asymmetry": 0.31, "Vzz_axis": "along c (towards a neighbouring Au)"}}}, "structure": {"cell": {"a": 4.72, "b": 14.2, "c": 5.972}, "sites": [["Pd", "4k", 0, 0, 0.2516], ["Pd", "8n", 0, 0.3272, 0.2609], ["Au", "2b", 0.5, 0, 0], ["Au", "2c", 0.5, 0, 0.5], ["Au", "4i", 0, 0.1643, 0], ["Sn", "4j", 0, 0.1592, 0.5]], "relaxed_in": "r²SCAN", "starting_structure": "a calculated one from the Alexandria database"}, "ground_state": {"method": "r²SCAN", "program": "dft", "energy_above_hull_meV_per_atom": 32, "magnetic_order": "none"}, "notes_on_the_results": {"notes": ["At Sn, a coarser mesh of k-points changes the quadrupole splitting by 0.01 mm/s.", "By Löwdin's projections, Sn's valence shell holds 1.37 s and 2.70 p electrons, of which the p orbital along the axis of Vzz holds 0.91 electrons, and the two across it 0.90 each on average. These counts move charge from anions to cations, so they compare only between sites with like neighbours, and to about 0.03 electron. In our tests an imbalance of under 0.2 electron followed the gradient poorly. In a few test crystals an s electron was worth about +3.6 mm/s of shift, and a p electron −0.4."]}, "run_times": {"this_property": ["r²SCAN single point with electric field gradients, 2 runs (12 atoms): 9 s (480 k-points) and 17 s (1,050 k-points) on 16 vCPUs (AMD EPYC).", "r²SCAN single point (12 atoms, 480 k-points): 12 s on 16 vCPUs (AMD EPYC).", "Together these used 10 vCPU-minutes."]}}